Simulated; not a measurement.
{"formula": "MnRu3", "space_group": "Imm2", "property": "magnetocrystalline anisotropy and orbital moments", "method": {"name": "r²SCAN with spin–orbit coupling, in the projected form, by second variation, summed by tetrahedra", "program": "dft", "known_error": "On 20 ferromagnetic metals in our tests, given their measured structures and orders, it had the measured easy direction for 16 and the anisotropy constant within a factor of two for 10, but another order can reverse its sign. r²SCAN has no unique form for spins that can tilt. On 60 random magnets with small cells, in the DFT code but with smearing, older PAW data and coarser k-meshes, the spin–orbit part in its multicollinear form, which we trust less, differed from the projected form's by a median of 21%, and had the other sign for 6. In the projected form, second variation came within 10% of self-consistent runs for 56 of the 58 of those that had both."}, "notes": ["The anisotropy is for 0 K, and includes the dipolar energy. We haven't tested the orbital moments against measurements.", "An element's sites are numbered as they come in the structure.", "The remaining notes are on the crystal's structure and ground state.", "r²SCAN can give a metal moments that are too large, or that the real one lacks, and can choose the wrong order."], "caution": "The crystal's structure or ground state is in some doubt; see the notes after the results.", "structure": {"cell": {"a": 2.707, "b": 8.554, "c": 4.631}, "sites": [["Mn", "2a", 0, 0, 0], ["Ru", "2b", 0, 0.5, -0.0028], ["Ru", "4d", 0, 0.2484, 0.6638]], "relaxed_in": "r²SCAN", "starting_structure": "a calculated one from the Alexandria database"}, "values": {"anisotropy_constant_MJ_per_m3": 0.62, "anisotropy_energy_meV_per_magnetic_atom": 0.21, "easy_axis": "[1 0 −0.29]", "hard_axis": "[0.85 0 1]", "direction_is_clear_of_the_k_point_error": true, "orbital_moments_μB": {"spins along [1 0 −0.29]": {"Mn": 0.033, "Ru1": -0.003, "Ru2": 0.029}, "spins along b": {"Mn": 0.026, "Ru1": -0.001, "Ru2": 0.015}}}, "ground_state": {"method": "r²SCAN", "program": "dft", "energy_above_hull_meV_per_atom": 36, "magnetic_order": "antiferromagnetic"}, "notes_on_the_results": {"notes": ["In the calculated order, spins are opposed in all of the Mn–Mn pairs at 2.71 Å. The real crystal's pattern can be another.", "Spin–orbit coupling is added to the collinear state by second variation. In r²SCAN the spin moments within atomic spheres are Mn ±3.28, Ru1 ±0.12, Ru2 ±0.29 μB.", "The easiest direction is [1 0 −0.29]. Spins along b cost 0.207 meV per magnetic atom more, and along [0.85 0 1], the hardest, 0.478. The barrier between the first two is K = 0.62 MJ/m³, to within about 0.05 from the k-points and how they are summed. The order has less symmetry than the crystal, and this is for the domain whose spins are reversed by the shortest step along [1 1 −1] and kept by that along [111].", "In meV per magnetic atom, the energy along b less that along [1 0 −0.29] is made of +0.240 from spin–orbit coupling in second variation with smearing, +0.022 from removing the smearing and −0.054 from the dipolar fields between the atoms (without a sample's shape). Half the change in each element's spin–orbit energy is Mn +0.074, Ru +0.158. That splits what two elements cause together equally between them, and would add up to the first part if second order were exact.", "Orbital moments are means over a site's atoms, projected on orthogonalised (Löwdin) atomic orbitals, in second variation, and positive where parallel to the atom's spin.", "The dipolar part is summed over the spin density of the run without spin–orbit coupling. It leaves out each atom's field on itself, taking an atom to be all the points that lie nearest to it. With touching spheres as the atoms, it would be −0.053 meV per magnetic atom, in place of −0.054.", "In its projected form, r²SCAN sees the spin density only along the direction that is being tested, so a tilt of the spins away from that direction has no exchange field.", "The finest k-mesh has 2,880 points. The directions' energies are summed on it by tetrahedra, which have no smearing but converge more slowly with the k-mesh. The density, the spin and orbital moments and the elements' shares have a Gaussian smearing of 0.1 eV. The PAW data and the cutoff, of 528 eV, are the defaults of the DFT code.", "The remaining notes are on the crystal's structure and ground state.", "In its magnetic order, a distortion shifts atoms by up to 0.02 Å, which is averaged out in the structure that is given."]}, "run_times": {"this_property": ["r²SCAN single point (8 atoms, 360 k-points, spin-polarised): 31 s on 4 vCPUs (Intel Xeon).", "NumPy and SciPy, dipolar sum over the spin density: 2 s on 4 vCPUs (Intel Xeon).", "r²SCAN single point with force-theorem magnetic anisotropy, continued from the converged state (8 atoms, 360 k-points, 2,880-point k-mesh for the non-self-consistent bands, spin-polarised): 12 min on 4 vCPUs (Intel Xeon).", "Together these used 51 vCPU-minutes."]}}